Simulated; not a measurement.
{"formula": "Y3InO", "space_group": "C2/c", "property": "relaxed structure and formation energy", "method": {"name": "r²SCAN", "program": "dft", "known_error": "On compounds other than oxides and halides in our tests, it missed measured formation enthalpies by 0.06 eV per atom and volumes by 1.6% on average. Its competing phases and elements may have used any of our builds. Put on one zero, their energies agreed within 0.13 meV per atom in nine of ten, but about one magnetic run in fifty ended in another state."}, "notes": ["A learned potential took the relaxation's first steps, and DFT finished it. No distortion of lower symmetry was looked for, except any that an order of spins or orbitals brings, so the crystal may be unstable against one.", "The hull is built from a list of measured and predicted phases of these elements, in the same method. Most of those were relaxed by a learned potential and then loosely by DFT, which in a few left the potential's cell as it was.", "In our tests the cohesive energies of 22 transition metals missed by 0.4 eV per atom on average, and a compound carries its elements' errors in proportion.", "The states at the Fermi level are averaged over about 0.1 eV.", "A label such as Y1 counts that element's sites, in the structure's order.", "The formation energy is relative to hcp Y (ferromagnetic in r²SCAN, unlike the real metal; the moments lower that metal by about 40 meV per Y atom), tetragonal In and O₂ molecules."], "values": {"formation_energy_eV_per_atom": -1.518, "energy_above_hull_meV_per_atom": 70, "cohesive_energy_eV_per_atom": 5.04, "band_gap_eV": 0.0, "states_at_fermi_level_per_eV_per_atom": 0.39, "unenhanced_sommerfeld_coefficient_mJ_per_K2_per_mol_of_atoms": 0.92, "density_g_per_cm3": 5.49, "volume_Å3_per_atom": 24.04, "magnetic_order": "none", "dimensions_of_bonding": 3, "is_polar": false, "nearest_neighbours_Å": {"Y–O": 2.23, "Y–In": 3.21}, "neighbours": {"Y1": "1 O at 2.23 Å, 4 In (2 at 3.25 and 2 at 3.27 Å) and 4 Y (2 at 3.57 and 2 at 3.60 Å)", "Y2": "2 O at 2.24 and 2.55 Å (95° apart), 2 In at 3.21 and 3.27 Å and 6 Y at 3.25 to 3.60 Å", "In": "8 Y (2 at 3.21, 2 at 3.25 and 4 at 3.27 Å)", "O": "5 Y (1 at 2.23, 2 at 2.24 and 2 at 2.55 Å) [OY₅ trigonal bipyramid]"}, "lowest_mixture_of_other_formulas": [{"formula": "Y2In", "space_group": "P6_3/mmc", "share_of_atoms": 0.6, "formation_energy_eV_per_atom": -0.495, "structure_is_from": "the Materials Project"}, {"formula": "Y2O3", "space_group": "Ia-3", "share_of_atoms": 0.333, "formation_energy_eV_per_atom": -3.871, "structure_is_from": "the Materials Project"}, {"formula": "Y", "share_of_atoms": 0.067}], "energy_above_that_mixture_meV_per_atom": 70}, "structure": {"cell": {"a": 6.536, "b": 11.599, "c": 6.507, "beta": 102.97}, "sites": [["Y", "4e", 0, 0.2499, 0.25], ["Y", "8f", 0.2411, 0.4675, -0.0044], ["In", "4e", 0, 0.7574, 0.25], ["O", "4e", 0, 0.442, 0.25]], "relaxed_in": "r²SCAN", "before_relaxation": {"source": "a calculated one from the Alexandria database", "space_group": "C2/c", "cell": {"a": 6.578, "b": 11.671, "c": 6.547, "beta": 104.19}, "sites": [["Y", "4e", 0, 0.2484, 0.25], ["Y", "8f", 0.2422, 0.4678, 0.0004], ["In", "4e", 0, 0.7555, 0.25], ["O", "4e", 0, 0.4408, 0.25]]}}, "notes_on_the_results": {"notes": ["Another structure of this formula, one built by analogy with a form of Pr₃InO, in space group Pm-3m, lies 55 meV per atom below the crystal. That structure has a formation energy of −1.573 eV per atom and 21.7 Å³ per atom, and is listed with 5 atoms in its primitive cell. On its own mesh of k-points, that structure's gap is zero in r²SCAN.", "No lower state came from starting with parallel spins."]}, "run_times": {"relaxation_and_ground_state": ["The learned potential PET-MAD, first guess at the structure, which DFT may not use (10 atoms): 10 s on 4 vCPUs (Intel Xeon).", "r²SCAN single point, 2 runs (10 atoms): 13 s (135 k-points, light settings) and 20 s (36 k-points, spin-polarised) on 4 vCPUs (Intel Xeon).", "r²SCAN single point, 3 runs (10 atoms): from 7 s to 9 s (both of those: 135 k-points, spin-polarised, light settings) on 16 vCPUs, summing to 23 s.", "r²SCAN relaxation (10 atoms, 192 k-points, 7 steps): 13 s on 16 vCPUs (AMD EPYC).", "r²SCAN single point with band energies (10 atoms, 192 k-points, bands at 257 k-points): 19 s on 16 vCPUs (Intel Xeon).", "Together these used 18 vCPU-minutes."]}}